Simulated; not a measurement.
{"formula": "PaNiRh2", "space_group": "P4/mmm", "property": "magnetic ground state among collinear orders", "method": {"name": "r²SCAN", "program": "dft", "known_error": "On metals of V to Ni other than oxides and halides in our tests, it told rightly whether a magnet has a net moment or is an antiferromagnet in 82 of 96, made strong magnets' net moments 14% too large on average, and gave moments to 13 of 22 that have no magnetic order. Its competing phases and elements may have used any of our builds. Put on one zero, their energies agreed within 0.13 meV per atom in nine of ten, but about one magnetic run in fifty ended in another state."}, "notes": ["The moments are spins alone, and a site's is that within a sphere whose radius is about 0.4 of its atom's shortest bond.", "The values with spin–orbit coupling rest on a further run, with no atom moved and the spins started along c. All the others leave it out.", "Moments that are too large can reverse the polarisation's sign, as they do in iron.", "Few compounds of Pa have been made, so a missing competing phase is likelier than usual.", "In our tests r²SCAN made most magnetic metals' net moments too large, a few by over half. A weak moment can be several times too large, and even a large one may not be real.", "DFT can miss strong correlation in the 5f bands of protactinium, so the real states at the Fermi level may be quite different."], "caution": "Some of these results are doubtful; see the notes after them.", "structure": {"cell": {"a": 4.013, "c": 3.879}, "sites": [["Pa", "1a", 0, 0, 0], ["Ni", "1c", 0.5, 0.5, 0], ["Rh", "2e", 0, 0.5, 0.5]], "relaxed_in": "r²SCAN", "starting_structure": "a calculated one from the Open Quantum Materials Database"}, "values": {"magnetic_order": "ferromagnetic", "kind_of_order_is_decided_in_this_method": true, "net_moment_μB_per_formula_unit": 0.33, "magnetisation_T": 0.062, "site_moments_μB": {"Pa": -0.07, "Ni": 0.29, "Rh": 0.1}, "spin_polarisation_at_fermi_level_percent": -63, "with_spin_orbit": {"sizes_of_spin_moments_μB": {"Ni": 0.3}, "net_spin_moment_μB_per_formula_unit": 0.36}, "without_it_on_the_same_k_points": {"sizes_of_spin_moments_μB": {"Ni": 0.29}, "net_spin_moment_μB_per_formula_unit": 0.34}, "list_of_orders": [{"order": "parallel spins", "energy_meV_per_magnetic_atom": 0}, {"order": "no moments", "energy_meV_per_magnetic_atom": 15.4}]}, "ground_state": {"method": "r²SCAN", "program": "dft", "energy_above_hull_meV_per_atom": 0}, "notes_on_the_results": {"notes": ["By their coarse meshes of k-points, the list's energies can be several meV off.", "The polarisation is averaged over about 0.1 eV, and is negative since it favours the minority spin.", "DFT often gives a metal weak moments that the real one lacks, so this one's may not be real.", "This is the lowest state found from eight collinear starts. The list's distances and energies, per Ni, are from rougher runs with fewer k-points, on the structure relaxed from parallel spins. With the two compared states relaxed and with the full k-points, the best other state lies 10.7 meV per Ni higher."]}}